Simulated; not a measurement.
{"formula": "Na2AgP2O7", "space_group": "C2/c", "property": "refractive index and optical absorption", "method": {"name": "r²SCAN by independent particles, moved to HSE06's gap, without excitons, local fields, phonons or spin–orbit coupling", "program": "dft", "known_error": "We have no test on magnets, and in our tests on 54 other crystals with direct gaps over 1.2 eV, it missed the refractive index measured below the gap by 3% on average."}, "notes": ["The onsets share the error of HSE06's gap. We have no test on such magnets, and in our tests on 44 magnetic insulators of 3d metals HSE06 missed the measured gap by 0.7 eV on average.", "Coordinates of k are in the reciprocal axes of the conventional cell.", "The remaining notes are on the crystal's structure and ground state.", "r²SCAN can choose the wrong magnetic order, or give one to a crystal that really has none."], "caution": "Some of these results are doubtful; see the notes after them.", "values": {"refractive_index_at_long_wavelengths": 1.74, "electronic_permittivity": 3.03, "refractive_index_at_589_nm": 1.89, "refractive_index_at_589_nm_by_polarisation": {"nearly perpendicular to the bc plane": 1.83, "along b": 1.9, "at 8° from c": 1.94}, "birefringence_at_long_wavelengths": 0.061, "birefringence_at_589_nm": 0.111, "abbe_number": null, "onset_of_direct_absorption_at_1_per_μm_eV": 2.34, "onset_above_band_gap_eV": 0.01, "onset_of_direct_absorption_at_10_per_μm_eV": 2.36, "direct_absorption_at_589_nm_per_μm": 0, "efficiency_of_an_ideal_solar_cell_0.5_μm_thick_by_direct_absorption_percent": 6.1}, "structure": {"cell": {"a": 14.613, "b": 5.889, "c": 8.192, "beta": 114.56}, "sites": [["Na", "8f", 0.2327, 0.1319, 0.3021], ["Ag", "4a", 0, 0, 0], ["P", "8f", 0.1085, 0.3543, 0.8491], ["O", "4e", 0, 0.5246, 0.25], ["O", "8f", 0.1096, 0.2425, 0.0188], ["O", "8f", 0.1181, 0.1783, 0.7178], ["O", "8f", 0.1874, 0.4652, 0.3945]], "relaxed_in": "r²SCAN", "starting_structure": "a calculated one from the Open Quantum Materials Database"}, "ground_state": {"method": "r²SCAN", "program": "dft", "energy_above_hull_meV_per_atom": 0, "magnetic_order": "antiferromagnetic"}, "notes_on_the_results": {"notes": ["Every transition is moved up by 1.37 eV, which makes the least direct gap 2.34 eV, as in HSE06. That is also its band gap.", "The transition across r²SCAN's least direct gap, at the zone-boundary point k = (0.5, 0.5, −0.5), is weak: its Kane energy 2|p|²/m is 0.03 eV, as a mean over polarisations. No transition at that point up to 3.0 eV higher has a mean Kane energy of 1 eV. But absorption is strong just above that gap, so the transition across the least direct gap doesn't describe the edge.", "The polarisations' onsets lie close together: their spread, from where one reaches 1 per μm to where all do, is 0.04 eV.", "Up to 9 eV, the mean ε₂, smoothed by 0.1 eV, has peaks of 2.8 at 3.4 eV, 3.5 at 4.1 eV and 0.44 at 6.4 eV.", "The mean index doesn't rise from 656 nm to 486, where it is 1.83 and 1.70, so it has no Abbe number.", "Sunlight (AM1.5G) offers 8.4 mA/cm² above the band gap of 2.34 eV, of which a film 500 nm thick on a mirror, with no reflection at its front, absorbs 3.3. With only the radiative loss of a perfect absorber with that gap, a film's efficiency would be 6.1%. That is as uncertain as the absorption near the edge.", "The shift exceeds the gap that it corrects, so the strength of the absorption near the edge is uncertain. Where that absorption is strong, the index is uncertain too, even at long wavelengths. In a magnet one shift for all transitions is crude, and those within an ion's own shell, which colour many such crystals, are missing. Local fields, which are strong in a molecule or a molecular ion, would lower the index most along its bonds, and can halve the birefringence.", "The remaining notes are on the crystal's structure and ground state.", "Without a U, the gap in r²SCAN of a compound with moments on an open d shell can be several times too narrow."]}, "run_times": {"this_property": ["HSE06 single point with band energies (24 atoms, 30 k-points, bands at 7 k-points, spin-polarised): 2.4 min on 16 vCPUs (Intel Xeon).", "r²SCAN single point with independent-particle optics (24 atoms, 135 k-points, 159 bands, k·p interpolation between the k-points, spin-polarised): 2.1 min on 16 vCPUs (Intel Xeon).", "r²SCAN single point with independent-particle optics (24 atoms, 135 k-points, 1 k-point for the optics, 31 empty bands, spin-polarised): 59 s on 16 vCPUs (Intel Xeon).", "Together these used 88 vCPU-minutes."]}}